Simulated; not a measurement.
{"series": "Loss of guan from M(guan) as a radical, in the gas", "what_changes": "the central atom, M", "about": "These values are gathered from the members' own records, and the series may have further members that aren't given here. A pair of members is compared in the methods that have both. The methods disagree on it if two put it in opposite orders, each by more than any stated margin, and it's otherwise too close to tell if one is within that margin. Signs are counted likewise. A percentage is null where the mean size is within the margin. Agreement between methods doesn't show that they're right.", "quantities": [{"quantity": "the reaction's enthalpy at 298 K, in kJ/mol", "methods_and_checks": [{"for": ["Li(guan)", "Ga(guan)", "In(guan)"], "about": "Single points, in Gaussian bases, on PBE0-D3(BJ) structures, with shared vibrational and spin–orbit terms. CCSD(T) is in a triple-zeta basis, with MP2's correction to quadruple zeta. A member may never have been made. The check that follows covers only the members that are marked as within it. On 36 measured main-group bond enthalpies (nearly all to H, halogens or alkyls, and none of them to Ga or In), ωB97M-V is off by a mean of 10 kJ/mol (3.1%), and passes the marks that were set beforehand."}, {"for": ["Cu(guan)", "Ag(guan)"], "about": "Single points, in Gaussian bases, on PBE0-D3(BJ) structures, with shared vibrational and spin–orbit terms. CCSD(T) is in a triple-zeta basis, with MP2's correction to quadruple zeta. A member may never have been made. The check that follows covers only the members that are marked as within it. On 30 measured transition metals' bond enthalpies (nearly all to F, Cl or methyl, and none of them to Zr or Hf), ωB97M-V is off by a mean of 18 kJ/mol (4.8%), and passes the marks that were set beforehand."}], "members": [{"member": "Li(guan)", "note": "The DFT code warned of guan in CCSD(T) (reference not lowest), so that method's value is less sure.", "ωB97M-V": 367.7, "PBE0-D3(BJ)": 344.7, "r²SCAN-D4": 339.6, "ωB97M(2)": 360.5, "CCSD(T)": 366.3}, {"member": "Cu(guan)", "note": "ωB97M-V's reaction energy is 26 kJ/mol below CCSD(T)'s 294 (both electronic), so the main value is unsure. The DFT code warned of Cu in CCSD(T) (reference not lowest), so that method's value is less sure. The DFT code warned of guan in CCSD(T) (reference not lowest), so that method's value is less sure.", "ωB97M-V": 264.2, "PBE0-D3(BJ)": 241.1, "r²SCAN-D4": 253.7, "ωB97M(2)": 278.7, "CCSD(T)": 289.9}, {"member": "Ag(guan)", "note": "The DFT code warned of guan in CCSD(T) (reference not lowest), so that method's value is less sure.", "ωB97M-V": 201.3, "PBE0-D3(BJ)": 173.7, "r²SCAN-D4": 176.6, "ωB97M(2)": 199.9, "CCSD(T)": 199.0}, {"member": "Ga(guan)", "note": "The DFT code warned of guan in CCSD(T) (reference not lowest), so that method's value is less sure.", "ωB97M-V": 357.8, "PBE0-D3(BJ)": 351.7, "r²SCAN-D4": 350.4, "ωB97M(2)": 367.8, "CCSD(T)": 363.9}, {"member": "In(guan)", "note": "In has a degenerate ground state, whose spin–orbit lowering (about 19 kJ/mol to first order) is treated only roughly, and may be missed in part or wholly. Every method shares that error. The DFT code warned of guan in CCSD(T) (reference not lowest), so that method's value is less sure.", "ωB97M-V": 316.3, "PBE0-D3(BJ)": 306.7, "r²SCAN-D4": 305.7, "ωB97M(2)": 324.9, "CCSD(T)": 320.9}], "agreement": {"margin": 4.0, "all methods": {"on_each_member's_sign": {"agree": 5, "disagree": 0}, "on_each_pair's_order": {"agree": 9, "disagree": 1}}, "PBE0-D3(BJ) against ωB97M-V": {"on_each_member's_sign": {"agree": 5, "disagree": 0}, "on_each_pair's_order": {"agree": 9, "disagree": 1}, "mean_difference": -17.9, "mean_absolute_difference_as_percent_of_the_mean_size": 5.9, "mean_absolute_difference_in_changes_between_members_as_percent_of_their_mean_size": 13.3}, "r²SCAN-D4 against ωB97M-V": {"on_each_member's_sign": {"agree": 5, "disagree": 0}, "on_each_pair's_order": {"agree": 9, "disagree": 1}, "mean_difference": -16.3, "mean_absolute_difference_as_percent_of_the_mean_size": 5.4, "mean_absolute_difference_in_changes_between_members_as_percent_of_their_mean_size": 13.0}, "ωB97M(2) against ωB97M-V": {"on_each_member's_sign": {"agree": 5, "disagree": 0}, "on_each_pair's_order": {"agree": 9, "disagree": 1}, "mean_difference": 4.9, "mean_absolute_difference_as_percent_of_the_mean_size": 2.8, "mean_absolute_difference_in_changes_between_members_as_percent_of_their_mean_size": 12.9}, "CCSD(T) against ωB97M-V": {"on_each_member's_sign": {"agree": 5, "disagree": 0}, "on_each_pair's_order": {"agree": 9, "disagree": 0, "too_close_to_tell": 1}, "mean_difference": 6.54, "mean_absolute_difference_as_percent_of_the_mean_size": 2.7, "mean_absolute_difference_in_changes_between_members_as_percent_of_their_mean_size": 14.9}}}]}